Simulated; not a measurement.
{"property": "core-level binding energies and their shifts (XPS)", "surface": "hydroxylated monoclinic HfO₂(-111), with 2.3 terminal OH and 2.3 bridging OH per nm²", "species": "What this step leaves on the surface.", "step": "Co-reactant's ligand exchange, on hydroxylated monoclinic HfO₂(-111), with 2.3 terminal OH and 2.3 bridging OH per nm²: first MoO₂Cl₂ binds at O–H and loses Cl as HCl; and in this step H₂O replaces the grafted group's Cl with OH, releasing HCl", "equation": "O–MoO₂Cl* + H₂O → O–MoO₂(OH)* + HCl", "notation": "A star marks what is bound to the surface. The atoms before a grafted atom count the surface's hydrogens that its ligands have taken, and it may be bonded to more.", "molecules": ["MoO₂Cl₂, dichlorodioxomolybdenum", "H₂O, water", "HCl, hydrogen chloride"], "structure_from": "r²SCAN+rVV10 in our DFT code relaxed it, after a search with a learned potential. In that functional the step's energy is +0.28 eV, where a negative one is downhill. That doesn't show that the step occurs, and the product may have lower forms.", "series": ["Core levels after a step on several surfaces: first MoO₂Cl₂ binds at X–H and loses Cl as HCl; and in this step H₂O replaces the grafted group's Cl with OH, releasing HCl, changing the surface", "Core levels after a step on hydroxylated monoclinic HfO₂(-111), with 2.3 terminal OH and 2.3 bridging OH per nm²: first a precursor of Mo binds at O–H and loses Cl as HCl; and in this step H₂O replaces the grafted group's Cl with OH, releasing HCl, changing the rest of the precursor"], "slab": "The slab was cut from the bulk crystal, with 3 trilayers, of which the lowest is held. Water was split on it, at places that were sought with the learned potential PET-MAD and ranked in r²SCAN+rVV10. Its back has the same ending, which is held too. Here its cell has 81 O, 36 Hf, 12 H and Mo in all, on 1.31 nm², which makes 0.76 of the added species per nm². A terminal OH can lean over to bridge two Hf at almost no change of energy, so an adsorbate can move it. On the like face of ZrO₂ every OH is bridging.", "definition": "A binding energy is the energy that takes one electron out of that atom's core shell, with the other electrons relaxed and the nuclei held, as in the main line of an X-ray photoelectron spectrum (XPS). It counts from the clean face's vacuum level, with the substrate's own lines held where they are on the clean face, as spectra are aligned in practice. A measured spectrum counts from the sample's Fermi level, and so lies several eV lower, so it's the distances between the lines here, the substrate's included, that compare with one. A shift is this line less the other, so that a positive one is a higher binding energy. Its initial-state part is the change in the depth of the shell's Kohn–Sham level without a hole, and its final-state part is the rest, which is negative where the hole is better screened. Satellites, multiplets and vibrations are left out.", "method": "Plane-wave PAW DFT in VASP 6.6.1, in r²SCAN, HSE06 and PBEsol, all on that one structure, with a cutoff of 450 eV, real-space projectors, Gaussian smearing of 0.05 eV, the Γ point, and the Coulomb kernel cut off across the vacuum. The PAW files are O, Hf_sv_GW, H and Mo_sv. Each energy is the difference of two self-consistent total energies, with and without the hole (ΔSCF). The hole is spherical and has no spin, and the rest of the core is frozen. The runs have no spin. The electron leaves the slab. Our own classical correction turns the thin slab, with a hole in every cell, into a thick solid with one hole. It treats the hole as a charge in a layered dielectric (after Komsa and Pasquarello, Phys. Rev. Lett. 110, 095505, 2013), whose permittivity is the slab's own answer to a field in r²SCAN. With a hole the bands' fillings are held, with few or no empty bands, so VASP's warnings of too few bands and of their order are expected. The energy is minimised until a step gains under 3 meV, or for at most 16 steps (twice, if those still gain over 30), in PBEsol from the ground state's orbitals, and then in each other functional from the last one's. That aims at the state which grows out of the ground state, though where the hole pulls an empty level down, electrons can drift into it. Charges are Bader's, from critic2, and count the hole's own. They're only a rough guide to a shift, since a hole makes its atom's basin swell, and the border between two atoms of one element moves easily. So a species' gain of Bader electrons overstates what the hole draws from the slab, most of all where its atom is bonded to the surface. A bond here is a distance within about 0.4 Å of the sum of two covalent radii.", "scale": "", "known_errors": "Our lab check was on OH, water and small molecules on oxides, half of them on TiO₂. r²SCAN missed 14 measured shifts between two lines of one element in one sample by 0.30 eV on average, or 11% of their mean size (HSE06 by 0.31 eV and PBEsol by 0.29 eV), and by 1.1 at most, and had the right sign in 14 of the 14 of 0.2 eV or more. It missed 4 distances between lines of unlike elements by 0.34 eV on average, or 0.16% (HSE06 by 0.26 eV and PBEsol by 0.53 eV), and by 0.5 at most. That met our own marks. It had no case like this one, with such a species on this sort of substrate, so these values' errors may be larger. A transition metal's own line in a compound is less sure: r²SCAN missed 6 measured shifts of Ti, Cr, Fe and Co between gases by 0.45 eV on average, or 18% (HSE06 by 0.30 eV). The scale of Mo and Hf is set in a metallic crystal, and carries over to other materials less well. On such scales r²SCAN's binding energies of gases were off from measurements by -0.1 to +0.1 eV for Sn, -1.2 to -0.3 eV for Ti, -1.1 to -0.3 eV for Cr, +0.3 to +0.4 eV for Fe and +0.2 to +0.9 eV for Co (at most 0.3%), and no other element was tested. A distance between such a line and another element's has that error too, and shifts between like compounds should be surer. On the molecules by which we chose the PAW files, r²SCAN's shifts differed on average from those of all-electron PySCF, whose whole core relaxes, by 0.17 eV for Mo (3%; 4 molecules; 0.04 eV in the final-state part alone), 0.03 eV for O (2%; 8 molecules; 0.05 eV in the final-state part alone) and 0.04 eV for Hf (2%; 3 molecules; 0.25 eV in the final-state part alone). In tests on a few insulators and semiconductors, a line moved by 0.03 eV on average and 0.16 at most with the holes twice as far apart, at the same coverage (21 holes, in PBEsol); by 0.03 eV on average and 0.10 at most with a thicker slab (9 holes, in PBEsol); by 0.01 eV on average and 0.08 at most with a finer k-mesh (15 holes, in PBEsol); by 0.03 eV on average and 0.13 at most with a cutoff of 600 eV and exact projectors (9 holes, in r²SCAN). Between our thin slabs of one compound, the distance of the substrate's own lines from each other varies by up to about 0.4 eV (0.7 in SrTiO₃). No shift of a surface species from a free molecule was checked against measurements, and such a one also has the error of the face's vacuum level. The lines are for this coverage, and include the field of the species in the other cells. In three PBEsol tests outside metals, a quarter of the coverage moved a line by 0.14 to 0.37 eV, or 14 to 27% of the species' change to the vacuum level. A line also depends on its structure: bonds 0.02 Å shorter moved one molecule's Hf 4f by 0.22 eV.", "substrate": {"about": "Its own lines are of a hole on one atom near the clean slab's middle, which is only 5 Å under its outermost atoms, moved by their initial-state shifts to the mean of that element's atoms there.", "binding_energy_eV": {"Hf 4f7/2": {"r²SCAN": 21.33, "HSE06": 21.31, "PBEsol": 20.97}, "O 1s": {"r²SCAN": 535.2, "HSE06": 535.2, "PBEsol": 535.35}}, "standard_deviation_of_those_atoms'_levels_in_r²SCAN_eV": {"Hf": 0.05, "O": 0.21}, "electronic_permittivity_in_the_slab's_middle_in_r²SCAN": 4.5, "change_of_the_vacuum_level_from_the_clean_face's_in_r²SCAN_eV": -0.18}, "lines": [{"line": "Mo 3d5/2", "atom": "Mo1", "which_is": "Mo in HMoO3, bonded to 3 O, and to 2 O of the surface", "atoms_like_it_with_itself": 1, "bond_lengths_ang": {"O": [1.76, 1.79, 1.87], "surface O": [1.79, 2.15]}, "height_over_the_clean_face's_outermost_heavy_atom_ang": 0.7, "doubt": "Its energy was slow to settle, probably as electrons drifted into a level that the hole pulls down. So every functional's value may include some or all of that transfer, and a measured line may be split, or lie higher. The functionals differ by over 1 eV, which is far more than usual.", "binding_energy_eV": {"r²SCAN": 237.93, "HSE06": 238.8, "PBEsol": 237.39}, "shifts": [{"from": "free MoO2Cl2's Mo bonded to 2 O and 2 Cl", "eV": {"r²SCAN": -1.68, "HSE06": -1.47, "PBEsol": -1.75}, "initial-state_part_in_r²SCAN_eV": -0.01, "final-state_part_in_r²SCAN_eV": -1.67}], "in_r²SCAN": {"bader_charge_without_and_with_the_hole_e": [2.74, 2.44], "species'_gain_of_bader_electrons_with_the_hole": 0.63, "correction_for_the_hole's_images_already_included_eV": 2.51}}, {"line": "O 1s", "atom": "O2", "which_is": "O in HMoO3, bonded to Mo, and to Hf of the surface", "atoms_like_it_with_itself": 2, "bond_lengths_ang": {"Mo": [1.79], "surface Hf": [2.16]}, "height_over_the_clean_face's_outermost_heavy_atom_ang": 0.4, "binding_energy_eV": {"r²SCAN": 535.88, "HSE06": 535.93, "PBEsol": 535.96}, "shifts": [{"from": "the substrate's own line", "eV": {"r²SCAN": 0.67, "HSE06": 0.73, "PBEsol": 0.61}, "initial-state_part_in_r²SCAN_eV": 0.83, "final-state_part_in_r²SCAN_eV": -0.16}, {"from": "free MoO2Cl2's O bonded to Mo", "eV": {"r²SCAN": -2.52, "HSE06": -2.51, "PBEsol": -2.51}, "initial-state_part_in_r²SCAN_eV": -1.16, "final-state_part_in_r²SCAN_eV": -1.36}], "in_r²SCAN": {"bader_charge_without_and_with_the_hole_e": [-1.03, -0.66], "species'_gain_of_bader_electrons_with_the_hole": 0.39, "range_of_the_like_atoms'_initial-state_shifts_from_this_one_eV": [0.0, 0.13], "correction_for_the_hole's_images_already_included_eV": 2.54}}, {"line": "O 1s", "atom": "O3", "which_is": "O in HMoO3, bonded to H and Mo", "atoms_like_it_with_itself": 1, "bond_lengths_ang": {"H": [0.96], "Mo": [1.87]}, "height_over_the_clean_face's_outermost_heavy_atom_ang": 2.5, "binding_energy_eV": {"r²SCAN": 537.48, "HSE06": 537.52, "PBEsol": 537.47}, "shifts": [{"from": "the substrate's own line", "eV": {"r²SCAN": 2.27, "HSE06": 2.32, "PBEsol": 2.12}, "initial-state_part_in_r²SCAN_eV": 1.39, "final-state_part_in_r²SCAN_eV": 0.88}, {"from": "free H2O's O bonded to 2 H", "eV": {"r²SCAN": -2.42, "HSE06": -2.38, "PBEsol": -2.43}, "initial-state_part_in_r²SCAN_eV": 1.02, "final-state_part_in_r²SCAN_eV": -3.44}], "in_r²SCAN": {"bader_charge_without_and_with_the_hole_e": [-1.15, -0.72], "species'_gain_of_bader_electrons_with_the_hole": 0.34, "correction_for_the_hole's_images_already_included_eV": 2.8}}, {"line": "Hf 4f7/2", "atom": "Hf4", "which_is": "surface Hf bonded to 6 O, and to O of the species", "atoms_like_it_with_itself": 2, "bond_lengths_ang": {"O": [2.02, 2.09, 2.16, 2.18, 2.2, 2.23], "species O": [2.16]}, "height_over_the_clean_face's_outermost_heavy_atom_ang": -1.6, "binding_energy_eV": {"r²SCAN": 21.47, "HSE06": 21.46, "PBEsol": 21.12}, "shifts": [{"from": "the substrate's own line", "eV": {"r²SCAN": 0.15, "HSE06": 0.16, "PBEsol": 0.15}, "initial-state_part_in_r²SCAN_eV": 0.02, "final-state_part_in_r²SCAN_eV": 0.13}], "in_r²SCAN": {"bader_charge_without_and_with_the_hole_e": [2.68, 2.83], "range_of_the_like_atoms'_initial-state_shifts_from_this_one_eV": [0.0, 0.06], "correction_for_the_hole's_images_already_included_eV": 2.32}}, {"line": "O 1s", "atom": "O5", "which_is": "surface O bonded to 3 Hf, and to Mo of the species", "atoms_like_it_with_itself": 1, "bond_lengths_ang": {"Hf": [2.17, 2.21, 2.23], "species Mo": [2.15]}, "height_over_the_clean_face's_outermost_heavy_atom_ang": -1.5, "binding_energy_eV": {"r²SCAN": 535.25, "HSE06": 535.31, "PBEsol": 535.4}, "shifts": [{"from": "the substrate's own line", "eV": {"r²SCAN": 0.05, "HSE06": 0.11, "PBEsol": 0.05}, "initial-state_part_in_r²SCAN_eV": -0.03, "final-state_part_in_r²SCAN_eV": 0.08}], "in_r²SCAN": {"bader_charge_without_and_with_the_hole_e": [-1.32, -0.82], "correction_for_the_hole's_images_already_included_eV": 2.39}}, {"line": "O 1s", "atom": "O6", "which_is": "surface O bonded to Hf, and to Mo of the species", "atoms_like_it_with_itself": 1, "bond_lengths_ang": {"Hf": [2.2], "species Mo": [1.79]}, "hydrogen_bonds": ["accepted from O, 2.08 Å from the H"], "height_over_the_clean_face's_outermost_heavy_atom_ang": 0.1, "binding_energy_eV": {"r²SCAN": 536.26, "HSE06": 536.32, "PBEsol": 536.32}, "shifts": [{"from": "the substrate's own line", "eV": {"r²SCAN": 1.06, "HSE06": 1.12, "PBEsol": 0.97}, "initial-state_part_in_r²SCAN_eV": 1.18, "final-state_part_in_r²SCAN_eV": -0.12}], "in_r²SCAN": {"bader_charge_without_and_with_the_hole_e": [-1.05, -0.68], "correction_for_the_hole's_images_already_included_eV": 2.52}}], "agreement_of_the_functionals": {"shifts_whose_sign_they_agree_on": 7, "shifts_whose_sign_they_disagree_on": 0, "other_shifts_within_0.1_eV_of_zero_in_one_or_more": 1, "their_mean_span": "0.11 eV, or 8% of the shifts' mean size"}, "clean_face's_top_atoms'_binding_energies_in_r²SCAN_eV": ["O bonded to H and Hf, 0.0 Å deep: 535.96", "Hf bonded to 7 O, 1.9 Å deep: 21.28", "Hf bonded to 7 O, 2.2 Å deep: 21.59", "O bonded to H and 2 Hf, 0.6 Å deep: 536.22", "O bonded to 3 Hf, 1.3 Å deep: 534.75", "O bonded to 3 Hf, 1.2 Å deep: 535.15", "Hf bonded to 6 O, 1.9 Å deep: 21.52", "O bonded to 4 Hf, 2.8 Å deep: 535.51", "O bonded to 3 Hf, 2.0 Å deep: 534.75", "O bonded to 3 Hf, 1.7 Å deep: 535.11", "O bonded to 3 Hf, 3.2 Å deep: 535.19"], "structure": {"about": "In Å, with z along the outward normal. The atoms with lines are numbered, and the rest of the species and the slab's nearest atoms follow.", "cell_ang": [[11.87, 0.0, 0.0], [-4.945, 11.033, 0.0], [0.0, 0.0, 24.0]], "atoms": ["Mo1 0.00 0.00 0.00", "O2 0.70 1.63 -0.21", "O3 -0.16 0.03 1.87", "Hf4 1.35 2.06 -2.21", "O5 0.36 0.07 -2.11", "O6 -1.69 -0.05 -0.59", "O 0.82 -1.53 -0.26", "H -0.17 0.83 2.40", "O 2.61 3.60 -2.61", "H -2.72 -1.85 -0.81", "O 2.32 1.05 -3.77", "O 3.13 1.21 -1.32", "Hf -1.69 0.47 -2.72", "O -0.44 2.08 -3.45", "O 0.27 3.93 -1.83", "Hf 0.85 -2.05 -2.47", "O -1.24 -1.55 -3.25", "H 3.62 1.92 -0.84", "O -3.63 -0.10 -2.54", "O -0.41 -3.62 -1.82", "O 2.86 -1.42 -2.42", "O -3.25 -2.52 -1.27", "O -2.74 2.27 -2.40", "O 0.88 -2.22 -4.51", "Hf 4.06 0.18 -2.89", "Hf 1.50 5.43 -2.59", "Hf -1.51 3.89 -2.88", "O 1.95 -3.82 -2.62", "O 0.36 0.18 -5.68"]}, "run_times": ["the ground state of a slab in VASP, in PBEsol and then r²SCAN and then HSE06, with its answer to a field (130 atoms): 3,081 s on 16 vCPUs (Intel Xeon).", "a core hole of a slab in VASP, in PBEsol and then r²SCAN and then HSE06, 6 runs (130 atoms): 1,513 to 2,610 s each on 16 vCPUs (AMD EPYC, Intel Xeon)."]}